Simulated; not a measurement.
{"material": "amorphous SiO₂/largely crystalline HfO₂ with an oxide layer of 50% Ba and 50% La", "family": "dipole layers between amorphous silica and largely crystalline hafnia", "design": {"dopant": "Ba", "codopant": "La", "share": 50}, "added_cations_1e14_per_cm2": {"Ba": 3.63, "La": 3.63}, "method": "Learned potentials made this structure. NEP89 quenched the two films, and PET-MAD relaxed them, and then, with every mass set to 25 u, melted the middle of the stack at 5000 K, held it at 3200 K for 4.5 ps, cooled it to 1400 K in 9 ps and then to 100 K, and relaxed it. r²SCAN at 500 eV (PAW, Γ point, dipole correction) then relaxed it for up to 12 steps, towards 0.12 eV/Å. Atoms tagged 0 stayed where the potentials put them, and those tagged 2 moved as one body. The undoped stacks' and crystalline oxides' values were calculated beforehand in the DFT code, with the same PAW files. A threshold shift is the vacuum step of a blank, which is the same stack with a layer of HfO₂, less this stack's.", "check_against_measurements": "This method missed its check: for six elements, differences between mean shifts were 0.32 V off, where 0.25 was allowed and predicting no change gives 0.44. That supports a large change's direction, and not its size. The other quantities are unchecked. No measured shift was compared for Ba.", "limits": "There is no silicon channel, gate metal or fixed charge, and the layer was put at the interface by hand. The potentials have no explicit long-range electrostatics. PET-MAD's energies favour large dipoles more than r²SCAN's do, so it probably exaggerates differences between layers. The slab's free faces can set its gap. The melt's height is fixed by an assumed volume for each oxide, which the added thickness mostly repeats.", "note": "This is one small glass. Its step scatters from glass to glass by 0.6 to 1.2 V, depending on the layer, so only the mean of many is a prediction. A state's shares are as the DFT code divides it among the atoms, and another division would give other shares.", "zero_of_the_shifts": "The blank only adds HfO₂ to HfO₂, which should shift nothing, yet its vacuum step lies 0.26 ± 0.05 V from that of the stack with no layer, for an unknown cause. So the zero of these shifts is unsure by about that much, and those from the blank were mostly more negative than the measured ones.", "threshold_shift_of_all_cells_V": {"mean": -1.017, "standard_error": 0.071, "cells": 128, "mean_from_the_stack_with_no_layer": -0.752}, "r2SCAN": {"vacuum_step_hafnia_less_silica_eV": 0.392, "slab_gap_eV": 3.444, "highest_filled_state_shares": {"Si": 0.07, "O": 0.93, "Hf": 0.0, "La": 0.0, "Ba": 0.0}, "lowest_empty_state_shares": {"Si": 0.29, "O": 0.68, "Hf": 0.0, "La": 0.01, "Ba": 0.02}, "threshold_shift_V": -2.257, "largest_force_left_eV_per_angstrom": 0.112, "dopants": {"Ba": {"effective_coordination_number": 6.08, "oxygen_bond_angstrom": 2.768, "share_of_its_oxygens_on_Si": 0.48, "share_of_its_oxygens_on_Hf": 0.59}, "La": {"effective_coordination_number": 5.06, "oxygen_bond_angstrom": 2.4, "share_of_its_oxygens_on_Si": 0.4, "share_of_its_oxygens_on_Hf": 0.55}}, "Si_O_Si_bridges": 42, "oxygens_on_one_Si": 11, "O_O_bonds": 0}, "structure_from_the_learned_potentials": {"cell_angstrom": [10.5, 10.5, 30.0], "elements": "Si O O O O Si O Si O O O O O O O O Si O O O O Si Si O Si Si Si Si O O O O O O O O O Si O O O Si Si O O O Si O Si Si Si Si O O Si O O O O O O O Si Si O O Si Si O Si O O O O O O O Hf O O O O O O Hf Hf Hf Hf Hf Hf Hf O O Hf Hf Hf Hf Hf Hf Hf Hf Hf Hf O O O O O Hf O O O Hf O O Hf O O O O O O O O O O O O O Hf O O Hf O O O O O Hf O O O O O O La O La La O O O La O O Ba Ba O Ba O Ba O", "tags": "000001100110010111111111100010001000000110111110011101001001010011111110221112121112121112222121111112212212211121221112221222122211222211122112111111111111111111", "positions_angstrom": [[9.438, 1.567, 7.569], [3.667, 6.087, 7.729], [10.252, 8.343, 5.949], [7.912, 2.169, 7.722], [0.241, 3.894, 8.85], [9.724, 9.525, 12.302], [7.6, 4.36, 12.988], [0.986, 3.529, 7.477], [6.335, 0.138, 7.484], [7.76, 6.398, 11.277], [6.085, 0.907, 12.032], [3.45, 8.221, 9.252], [4.907, 9.695, 5.592], [1.471, 2.092, 10.948], [9.073, 8.654, 8.448], [2.721, 3.907, 12.284], [0.577, 7.115, 13.09], [7.866, 0.119, 10.075], [2.068, 6.625, 13.229], [5.061, 0.668, 14.582], [10.083, 1.912, 15.648], [6.257, 6.96, 10.871], [8.774, 3.559, 12.168], [0.522, 8.757, 12.868], [9.203, 4.555, 9.309], [6.342, 1.71, 7.839], [2.511, 9.424, 8.662], [1.383, 8.343, 6.152], [9.79, 9.833, 16.353], [2.467, 2.821, 7.599], [5.47, 8.047, 7.532], [5.261, 2.635, 7.023], [9.486, 4.428, 10.974], [9.355, 0.16, 6.789], [1.267, 4.969, 6.803], [10.402, 2.577, 6.713], [9.43, 6.233, 9.189], [3.481, 10.419, 6.004], [10.253, 1.352, 8.963], [1.73, 10.251, 9.782], [5.253, 6.351, 9.701], [2.72, 5.62, 6.482], [6.787, 3.535, 14.175], [7.774, 4.264, 8.882], [6.05, 1.816, 9.474], [5.488, 6.899, 12.248], [2.323, 2.356, 12.358], [7.583, 8.795, 6.204], [6.082, 9.27, 6.668], [6.965, 1.342, 10.744], [5.027, 1.441, 13.193], [8.126, 9.092, 9.739], [2.229, 6.995, 5.718], [10.219, 0.28, 11.428], [9.071, 9.065, 6.86], [2.196, 9.582, 5.433], [1.501, 1.954, 13.699], [1.453, 8.596, 7.758], [3.56, 4.339, 5.816], [6.739, 8.321, 10.028], [3.37, 10.364, 7.644], [9.177, 8.47, 10.92], [4.518, 7.212, 8.541], [3.714, 2.834, 6.502], [9.91, 3.285, 13.276], [0.09, 6.55, 11.61], [0.358, 2.773, 14.529], [9.248, 6.698, 10.736], [3.622, 1.406, 12.379], [0.649, 0.886, 10.248], [8.097, 2.33, 11.36], [3.457, 1.497, 5.573], [0.337, 9.777, 22.54], [3.841, 2.003, 22.748], [2.019, 6.265, 17.367], [5.68, 9.506, 16.536], [2.863, 9.486, 16.608], [7.34, 0.53, 24.129], [5.638, 3.093, 20.909], [7.336, 9.776, 22.542], [7.081, 3.976, 18.453], [10.492, 6.07, 19.586], [7.343, 8.588, 18.754], [5.588, 6.937, 24.56], [7.192, 4.424, 20.391], [3.839, 0.529, 24.127], [9.047, 7.574, 19.022], [5.921, 7.295, 19.423], [3.867, 4.159, 20.455], [2.088, 8.368, 23.024], [9.089, 3.121, 23.044], [9.087, 4.495, 24.514], [2.09, 1.68, 24.564], [1.882, 7.054, 19.23], [5.589, 8.367, 23.024], [0.36, 9.832, 20.443], [4.352, 8.074, 16.699], [4.402, 0.712, 16.755], [5.487, 4.238, 17.169], [3.703, 9.7, 20.18], [2.3, 4.006, 17.006], [7.338, 5.787, 24.139], [3.838, 5.788, 24.138], [5.456, 8.688, 20.862], [9.088, 6.936, 24.56], [5.587, 9.742, 24.491], [5.352, 5.597, 20.401], [2.086, 4.495, 24.513], [5.59, 3.119, 23.045], [3.878, 3.985, 18.45], [0.758, 3.558, 18.399], [2.027, 0.259, 19.719], [0.338, 5.786, 24.137], [5.509, 6.461, 17.583], [3.836, 4.527, 22.559], [0.339, 0.53, 24.128], [0.47, 8.552, 18.709], [5.655, 2.25, 16.848], [7.728, 6.28, 19.857], [0.337, 4.528, 22.558], [5.588, 4.495, 24.513], [7.339, 4.529, 22.558], [2.342, 5.524, 20.353], [0.339, 2.006, 22.749], [9.091, 9.74, 24.492], [2.087, 6.936, 24.558], [3.803, 8.022, 18.915], [3.839, 7.251, 22.743], [0.337, 7.25, 22.741], [9.089, 8.366, 23.025], [9.772, 0.591, 19.416], [9.078, 3.574, 20.788], [2.09, 3.119, 23.044], [9.089, 1.679, 24.566], [7.338, 7.25, 22.742], [7.34, 2.005, 22.75], [2.118, 3.122, 20.947], [6.586, 4.655, 15.343], [0.503, 4.257, 20.315], [5.591, 1.68, 24.567], [2.09, 9.742, 24.493], [2.714, 1.981, 16.82], [2.055, 8.439, 20.884], [3.834, 9.776, 22.54], [5.363, 3.076, 13.481], [3.966, 5.467, 13.785], [8.532, 9.656, 13.332], [0.79, 0.796, 17.578], [7.932, 0.289, 15.471], [9.271, 8.579, 20.862], [1.009, 4.022, 15.378], [7.639, 2.287, 14.616], [0.529, 7.972, 16.139], [10.018, 6.798, 14.243], [4.639, 7.251, 14.981], [7.209, 0.367, 20.07], [7.239, 7.148, 14.316], [9.235, 6.942, 17.1], [9.157, 4.419, 16.898], [3.878, 4.505, 15.88], [2.077, 5.296, 10.401], [4.64, 0.283, 18.804]]}, "structure_after_r2SCAN": {"cell_angstrom": [10.5, 10.5, 30.0], "elements": "Si O O O O Si O Si O O O O O O O O Si O O O O Si Si O Si Si Si Si O O O O O O O O O Si O O O Si Si O O O Si O Si Si Si Si O O Si O O O O O O O Si Si O O Si Si O Si O O O O O O O Hf O O O O O O Hf Hf Hf Hf Hf Hf Hf O O Hf Hf Hf Hf Hf Hf Hf Hf Hf Hf O O O O O Hf O O O Hf O O Hf O O O O O O O O O O O O O Hf O O Hf O O O O O Hf O O O O O O La O La La O O O La O O Ba Ba O Ba O Ba O", "tags": "000001100110010111111111100010001000000110111110011101001001010011111110221112121112121112222121111112212212211121221112221222122211222211122112111111111111111111", "positions_angstrom": [[9.438, 1.567, 7.569], [3.667, 6.087, 7.729], [10.252, 8.343, 5.949], [7.912, 2.169, 7.722], [0.241, 3.894, 8.85], [9.821, 9.499, 12.263], [7.738, 4.333, 12.902], [0.986, 3.529, 7.477], [6.335, 0.138, 7.484], [7.804, 6.402, 11.252], [6.203, 0.801, 11.963], [3.45, 8.221, 9.252], [4.907, 9.695, 5.592], [1.524, 2.108, 10.832], [9.073, 8.654, 8.448], [2.826, 3.857, 12.19], [0.74, 7.106, 12.94], [7.922, 0.133, 9.976], [2.234, 6.6, 12.935], [4.961, 0.666, 14.413], [10.237, 1.834, 15.485], [6.301, 6.969, 10.871], [8.878, 3.51, 12.09], [0.658, 8.75, 12.752], [9.219, 4.57, 9.286], [6.342, 1.71, 7.839], [2.511, 9.424, 8.662], [1.383, 8.343, 6.152], [10.028, 9.736, 16.198], [2.467, 2.821, 7.599], [5.47, 8.047, 7.532], [5.261, 2.635, 7.023], [9.536, 4.434, 10.925], [9.355, 0.16, 6.789], [1.267, 4.969, 6.803], [10.402, 2.577, 6.713], [9.43, 6.233, 9.189], [3.481, 10.419, 6.004], [10.253, 1.352, 8.963], [1.722, 10.233, 9.777], [5.29, 6.371, 9.687], [2.72, 5.62, 6.482], [6.918, 3.452, 14.032], [7.804, 4.271, 8.813], [6.056, 1.813, 9.464], [5.553, 6.866, 12.246], [2.44, 2.307, 12.204], [7.583, 8.795, 6.204], [6.082, 9.27, 6.668], [7.031, 1.326, 10.685], [5.095, 1.406, 13.025], [8.151, 9.092, 9.738], [2.229, 6.995, 5.718], [10.248, 0.301, 11.423], [9.071, 9.065, 6.86], [2.196, 9.582, 5.433], [1.647, 1.819, 13.532], [1.453, 8.596, 7.758], [3.56, 4.339, 5.816], [6.762, 8.351, 10.056], [3.37, 10.364, 7.644], [9.224, 8.479, 10.896], [4.518, 7.212, 8.541], [3.714, 2.834, 6.502], [10.069, 3.191, 13.117], [0.166, 6.567, 11.493], [0.523, 2.667, 14.358], [9.281, 6.714, 10.716], [3.755, 1.389, 12.106], [0.662, 0.89, 10.228], [8.166, 2.318, 11.259], [3.457, 1.497, 5.573], [0.548, 9.527, 22.299], [4.052, 1.753, 22.507], [2.141, 6.03, 17.174], [5.986, 9.442, 16.211], [3.099, 9.388, 16.438], [7.551, 0.281, 23.888], [5.84, 2.84, 20.657], [7.547, 9.526, 22.301], [7.3, 3.803, 18.216], [10.674, 5.821, 19.34], [7.522, 8.355, 18.536], [5.799, 6.688, 24.319], [7.398, 4.178, 20.166], [4.051, 0.279, 23.886], [9.23, 7.346, 18.818], [6.129, 7.048, 19.233], [4.067, 3.913, 20.237], [2.299, 8.118, 22.783], [9.3, 2.871, 22.803], [9.298, 4.245, 24.272], [2.301, 1.431, 24.323], [2.061, 6.814, 19.044], [5.8, 8.118, 22.783], [0.562, 9.61, 20.218], [4.623, 8.061, 16.57], [4.572, 0.648, 16.505], [5.675, 4.109, 16.993], [3.904, 9.471, 19.944], [2.483, 3.907, 16.804], [7.549, 5.537, 23.898], [4.049, 5.538, 23.897], [5.655, 8.46, 20.628], [9.299, 6.686, 24.318], [5.798, 9.492, 24.25], [5.558, 5.346, 20.183], [2.297, 4.245, 24.272], [5.801, 2.869, 22.804], [4.052, 3.849, 18.232], [0.943, 3.313, 18.168], [2.23, 0.036, 19.505], [0.549, 5.537, 23.896], [5.74, 6.308, 17.364], [4.048, 4.277, 22.318], [0.55, 0.281, 23.886], [0.659, 8.322, 18.498], [5.876, 2.122, 16.649], [7.928, 6.05, 19.662], [0.548, 4.279, 22.317], [5.799, 4.246, 24.272], [7.55, 4.279, 22.317], [2.524, 5.285, 20.154], [0.55, 1.756, 22.508], [9.302, 9.49, 24.251], [2.298, 6.687, 24.317], [3.981, 7.794, 18.684], [4.05, 7.001, 22.502], [0.548, 7.0, 22.5], [9.3, 8.116, 22.784], [9.973, 0.401, 19.242], [9.282, 3.334, 20.548], [2.301, 2.87, 22.803], [9.3, 1.43, 24.325], [7.549, 7.0, 22.5], [7.552, 1.755, 22.509], [2.324, 2.871, 20.698], [6.733, 4.565, 15.201], [0.702, 4.018, 20.092], [5.802, 1.43, 24.326], [2.301, 9.492, 24.252], [2.916, 1.862, 16.62], [2.258, 8.206, 20.646], [4.045, 9.526, 22.298], [5.503, 3.019, 13.298], [4.106, 5.409, 13.651], [8.64, 9.571, 13.301], [1.015, 0.724, 17.435], [8.155, 0.226, 15.409], [9.464, 8.364, 20.625], [1.203, 3.917, 15.162], [7.774, 2.194, 14.415], [0.745, 7.86, 16.003], [10.228, 6.738, 14.109], [4.738, 7.156, 14.899], [7.408, 0.106, 19.896], [7.418, 7.109, 14.46], [9.375, 6.798, 16.864], [9.362, 4.268, 16.709], [4.07, 4.331, 15.675], [2.135, 5.272, 10.383], [4.852, 0.026, 18.558]]}, "run_times": ["melt and quench of 2 cells with the learned potential PET-MAD, 64 runs (162 atoms): 1,986 to 5,332 s each on 4 vCPUs (AMD EPYC, Intel Xeon).", "r²SCAN relaxation, 128 runs (162 atoms): 138 to 1,000 s each on 16 vCPUs (AMD EPYC, Intel Xeon).", "HSE06 single point, 4 runs (162 atoms): 457 to 751 s each on 16 vCPUs (AMD EPYC)."]}